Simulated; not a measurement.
{"formula": "Zr3GeO8", "space_group": "I-42m", "property": "point defect", "of": {"defect": "O vacancy", "site": ["O", "8i", 0.2132, 0.2132, 0.4113]}, "method": {"name": "r²SCAN supercell at one k-point, searched from several starting structures in PBEsol, corrected for its size, and set against HSE06's band edges, with the energies of the states that are stable or nearly so from a larger supercell of 144 atoms", "program": "VASP 6.6.1, with our DFT code for the band edges and the permittivity, and pydefect 0.10.1 for the correction", "known_error": "Seven anion vacancies' levels were 0.6 eV from measured ones on average; formation energies were 0.5 eV off for Schottky and Frenkel pairs, nearly all in halides, and a like calculation of neutral oxygen vacancies was 0.8 eV off; those tests had no larger supercell."}, "notes": ["A charge more negative than −2 would be unusual for this defect, and isn't counted. Its last electrons may be trapped on the host's atoms beside it. Whether a charge more negative than −2 is stable isn't known, since that turns on an energy that this method can't give.", "The remaining notes are on the crystal's structure and ground state.", "The gap in r²SCAN is typically 20 to 30% too narrow, by our tests."], "caution": "Some of these results are doubtful; see the notes after them.", "structure": {"cell": {"a": 5.015, "c": 10.493}, "sites": [["Zr", "2a", 0, 0, 0], ["Zr", "4d", 0, 0.5, 0.25], ["Ge", "2b", 0, 0, 0.5], ["O", "8i", 0.1961, 0.1961, 0.1598], ["O", "8i", 0.2132, 0.2132, 0.4113]], "relaxed_in": "r²SCAN", "starting_structure": "a measured one from the Crystallography Open Database"}, "values": {"host_band_gap_eV": 5.72, "stable_charges": [2, 0, -1, -2], "further_charges_may_be_stable": true, "transition_levels": [{"charges": "+2/0", "above_valence_band_eV": 2.91, "below_conduction_band_eV": 2.82}, {"charges": "0/-1", "above_valence_band_eV": 5.16, "below_conduction_band_eV": 0.56}, {"charges": "-1/-2", "above_valence_band_eV": 5.5, "below_conduction_band_eV": 0.22}], "formation_energy_with_fermi_level_at_valence_band_top_eV": {"+2": -4.32, "+1": -1.0, "0": 1.5, "-1": 6.66, "-2": 12.16}, "formation_energy_with_fermi_level_in_mid_gap_eV": 1.41, "growth_for_these_energies": {"favours_the_defect": "most", "chemical_potentials_from_elements_at_0_K_eV": {"O": -2.79}, "in_equilibrium_with": ["elemental Ge", "solid ZrO₂ from the Materials Project"]}, "opposite_growth": {"chemical_potentials_from_elements_at_0_K_eV": {"O": -1.1}, "in_equilibrium_with": ["O₂ gas at 1000 K and 1 bar"], "adds_to_formation_energy_eV": 1.69}, "unpaired_electrons": {"+2": 0, "0": 0, "-1": 1, "-2": 0}, "capture_of_a_carrier": {"charge_before": 1, "captures": "electron", "zero_phonon_line_eV": 3.22, "relaxation_energy_eV": 1.22, "mean_phonon_energy_meV": 54, "huang_rhys_factor": 22.8, "classical_barrier_to_nonradiative_capture_eV": 0.82, "emission_peak_if_radiative_eV": 2.0, "emission_width_at_300_K_eV": 0.68}}, "ground_state": {"method": "r²SCAN", "program": "our DFT code", "energy_above_hull_meV_per_atom": 2, "magnetic_order": "none"}, "notes_on_the_results": {"notes": ["Charges from +2 to −4 were calculated, in a supercell of 60 atoms whose images lie 9.5 Å apart. There, at one mean-value k-point, away from Γ, VASP relaxed 29 defect structures with PBEsol, and then, with r²SCAN, the best at each charge that the defect held. A relaxation stops, often at its first step in the second functional, once it is predicted to gain under 4 meV more in the first or 8 meV in the second, and that gain is counted. One that runs out of steps may have up to 50 meV left. The size correction (after Kumagai and Oba) uses a static permittivity of 16 to 27 by axis. Each of two sites of O had its own search through the charges. The numbers here are for the site O2, on which the defect costs least in r²SCAN, to within 0.1 eV, in mid-gap.", "Aligned by the mean electrostatic potential, HSE06's valence-band top lies 0.74 eV below r²SCAN's, and its conduction-band bottom 0.39 eV above r²SCAN's, whose gap is 4.60 eV with the supercell's settings. Unless it is said below, a deep level stays put while those edges move, so its depth changes by that edge's shift.", "With r²SCAN, VASP also relaxed the states that are stable or nearly so in a larger supercell, of 144 atoms whose images lie 11.9 Å apart, and corrected them likewise. That changed their energies by 0.00 eV at +2, −0.02 eV at +1, +0.01 eV at 0, 0.00 eV at −1, −0.03 eV at −2, −0.08 eV at −3 and −0.10 eV at −4. The results include those changes, while the structures, the relaxation that follows a capture and any other state's energy are the first cell's. Counting from the valence-band top, the first cell alone gave (+2/0) at 2.91 eV; (0/−1) at 5.17 eV; (−1/−2) at 5.53 eV; (−2/−3) at 5.67 eV. Not all of that is settled.", "The level (+2/0) takes more than one electron at once (negative U), and there the charge +1 lies 0.41 eV higher.", "At a charge of +2, its nearest Ge (at first 1.78 Å away) moves about 0.65 Å outwards. At a charge of 0, its nearest Ge (at first 1.78 Å away) moves about 0.3 Å inwards. At a charge of −1, with one unpaired electron and 65% of the atoms' spin on one Zr, its nearest Ge (at first 1.78 Å away) moves about 0.3 Å inwards. At a charge of −2, its nearest Ge (at first 1.78 Å away) moves about 0.35 Å inwards. At a charge of −3, with one unpaired electron and 63% of the atoms' spin on four Zr and one Ge, its nearest Ge (at first 1.78 Å away) moves about 0.3 Å inwards.", "These energies put the crystal 2 meV per atom above its competing phases of other formulas, which is within the functional's error, so it is taken as level with them, which narrows the chemical potentials' range or fixes them.", "At a charge of +1 the defect can capture an electron from the conduction-band bottom, which frees 3.22 eV. The atoms then move, by 2.7 amu^½ Å in mass-weighted distance, and give 1.22 eV to phonons, so the emission peaks at 2.00 eV. Of that relaxation, 0.35 eV is the correction for the cell's size, mostly for the ions' polarisation beyond it. The motion and its forces are only those within the cell. By the forces that set off that motion, the phonons' mean energy is 54 meV, and so the Huang–Rhys factor is 23. That makes the band 0.60 eV wide at half its height in the cold, and 0.68 eV at 300 K. The two states' parabolas cross 0.82 eV up, which is the classical barrier to capture without light. Any error in HSE06's gap passes into these energies. This capture is at the level (+1/0), 2.50 eV above the valence-band top and 3.22 eV below the conduction-band bottom. That isn't among the levels above, since the state at a charge of +1 misses being stable by 0.41 eV where it comes nearest. In that state, with one unpaired electron and 43% of the atoms' spin on one Ge, its nearest Ge (at first 1.78 Å away) moves about 0.05 Å inwards. Stiff modes rule the phonons' mean energy, so the Huang–Rhys factor is a lower bound. The electron is taken from its band's edge, though by this method it first traps itself in this crystal, by 0.50 eV, which would lower the zero-phonon line by as much. In our tests in GaN, this method's emission peaks were 0.15 to 0.9 eV too low.", "That near the conduction-band bottom, and at so high a charge, (−1/−2) may not lie in the gap at all, given the error of the correction for the cell's size.", "The levels on the other site are only for information, and are from r²SCAN's energies in the first supercell, counted from HSE06's valence-band top. On O1 it costs 0.36 eV more in mid-gap, and has (+2/+1) at 3.57 eV; (+1/0) at 3.97 eV; (0/−3) at 4.70 eV. Another site is within 0.1 eV of the cheapest somewhere in the gap, and its donor, acceptor and deepest levels may differ from the reported site's by over 0.25 eV, so the real crystal may have both sites' levels.", "These numbers aren't settled, and are only for information. With the Fermi level at the valence-band top, the formation energy came out at 17.78 eV at a charge of −3 and 23.54 eV at −4. Counted from the valence-band top, the runs put the level (−2/−3) at 5.62 eV.", "O₂ is taken as no richer than at 1000 K and 1 bar, and all else is at 0 K. With the Fermi level less than 2.16 eV above the valence-band top its energy is below zero, so it would form until it had pushed the Fermi level back.", "The level (−1/−2) lies inside r²SCAN's own conduction band, and would leave the gap if it moved with that edge to HSE06's. By this method, the last electron at a charge of −1 and −2 is bound hardly more deeply, if at all, than one that traps itself in the perfect crystal, which gains 0.50 eV with its self-interaction avoided. So it may belong or pass to the host, and those charges may not be stable. An element's sites are numbered in the order in which the structure lists them. HSE06 often makes so wide a gap too narrow, by a few tenths of an eV or, in the widest, by over 2 eV, so levels may lie further from one edge or both than is given, and one just inside the true gap may be missed. The edges' error also passes into the formation energies of charged states, and of those with a shallow or localised carrier."]}, "run_times": {"this_property": ["Our DFT code, r²SCAN single point (12 atoms, 75 k-points): 4 s on 4 vCPUs (AMD EPYC 9R45).", "Our DFT code, HSE06 single point with band energies (12 atoms, 75 k-points, bands at 6 k-points): 53 s on 16 vCPUs (AMD EPYC).", "Our DFT code, r²SCAN single point with band energies (12 atoms, 147 k-points, bands at 4 k-points): 10 s on 4 vCPUs (Intel Xeon 6975P-C).", "Our DFT code, r²SCAN DFPT Γ-point phonons, permittivity and Born charges with their ground state (12 atoms, 75 k-points, 75-point k-mesh for the density and further k-points of its own for the field's response): 77 s on 4 vCPUs (Intel Xeon Platinum 8488C).", "pydefect, finite-size charge corrections, 45 runs: 2 to 3 s each on 4 vCPUs, summing to 94 s.", "Its runs, timed or not, include those on the perfect crystal, and any on an element, but not those behind its hull of competing phases."]}}